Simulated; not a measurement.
{"formula": "BiSn4Se7", "space_group": "Cm", "property": "Bader charges", "method": {"name": "r²SCAN+rVV10, with Bader's analysis of the density", "program": "our DFT code", "known_error": "In our tests on over 100 crystals, our DFT code's and VASP's mean charges of an element differed by 0.01 e in the median, and by about 0.3 e at most, in perchlorates, where our DFT code's match a calculation with all the electrons."}, "notes": ["Sites are numbered by element in the order of the structure's list, and are given only where an element's atoms differ by 0.05 e or more.", "A Bader charge is not an oxidation state: in a salt it's usually smaller, and in an alloy it also counts how the atoms share the space.", "Our own script averages the atoms' charges, and gives any maximum of the density on a bond between two like atoms of a non-metal or metalloid to those atoms.", "Electrons between the atoms, as in an electride, count as an atom's unless the density has a maximum there.", "The values leave out spin–orbit coupling."], "structure": {"cell": {"a": 13.202, "b": 4.03, "c": 12.787, "beta": 104.25}, "sites": [["Bi", "2a", 0, 0, 0], ["Sn", "2a", 0.1423, 0, 0.4299], ["Sn", "2a", 0.2505, 0, 0.8606], ["Sn", "2a", 0.4876, 0, 0.6267], ["Sn", "2a", 0.8162, 0, 0.2676], ["Se", "2a", 0.1368, 0, 0.6418], ["Se", "2a", 0.1619, 0, 0.2269], ["Se", "2a", 0.3752, 0, 0.067], ["Se", "2a", 0.4942, 0, 0.4009], ["Se", "2a", 0.6131, 0, 0.8935], ["Se", "2a", 0.7896, 0, 0.4763], ["Se", "2a", 0.8663, 0, 0.7961]], "relaxed_in": "r²SCAN+rVV10", "starting_structure": "a calculated one from the Alexandria database"}, "values": {"mean_charges_e": {"Bi": 1.1, "Sn": 1.09, "Se": -0.78}, "charges_of_unlike_sites_e": {"Sn1": 1.3, "Sn2": 1.18, "Sn3": 0.93, "Sn4": 0.94, "Se1": -0.79, "Se2": -0.81, "Se3": -0.74, "Se4": -0.8, "Se5": -0.82, "Se6": -0.78, "Se7": -0.71}, "mean_basin_volumes_Å3": {"Bi": 24.6, "Sn": 21.9, "Se": 31.1}}, "ground_state": {"method": "r²SCAN+rVV10", "program": "our DFT code", "energy_above_hull_meV_per_atom": 44, "magnetic_order": "none"}, "run_times": {"this_property": ["Our DFT code, r²SCAN+rVV10 single point with Bader charges (12 atoms, 288 k-points): 40 s on 16 vCPUs (AMD EPYC)."]}}